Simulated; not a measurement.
{"subject": "A step of wet etching: the Si–O bond of Si(CH₃)(OH)₂–OSiH₃, attacked in water by OH⁻, with 4 further water molecules", "context": "The cluster is a free molecule that stands for one site of a low-k organosilicate, with no lattice to hold it. The etchant is met in TMAH, KOH and ammonia baths. Clusters and etchants are crossed systematically, so this needn't be a workable etch, and one step's rate isn't a film's etch rate.", "cluster_smiles": "C[Si:1](O)(O)[O:2][SiH3]", "etchant_smiles": "[OH-:3]", "numbered_atoms": "1 is the centre, 2 leaves it, and 3 or an atom like it attacks. Protons on N, O, S and halogens are free to move, so the names are of the starting forms.", "total_charge": -1, "method": {"search": "A learned potential (OrbMol-v2), with a correction for the solvent that we fitted to DFT, searched at random for the complexes, intermediates and saddles, with protons passing directly or by way of the other molecules. It kept only paths on which the named etchant breaks the named bond, though a water may bind the centre too, and which leave the cluster's other bonds whole. So an attack by another of the molecules, on another bond or on a capping group may be faster. Most of that search ran on a quicker network that we taught to copy the potential, which then refined the lowest. All structures are closed shells, so no path by way of radicals, or of the solid's own electrons and holes, was searched.", "structures_and_vibrations": "B3LYP-D4 in PySCF, in a C-PCM continuum of water with SMD's radii (but at least 2 Å for metals), then converged the lowest candidates, followed each saddle downhill to both its ends by relaxations in short steps, and gave the vibrations, by differences of its forces. Its basis is def2-SVP on H to F, and def2-TZVP on heavier atoms without the main groups' f functions, with diffuse functions on N, chalcogens and halogens. Every structure, vibration and energy here is from DFT or beyond. ", "energies": "Final energies are single points by PySCF, in the def2-TZVPD basis with density fitting, in SMD's continuum of water at 25 °C, with SMD18's radii for Br and I and at least 2 Å for each metal. Elements past Kr have def2's scalar-relativistic core potentials, and there is no other relativity, no spin–orbit coupling and no counterpoise correction. The second continuum is C-PCM, with 1.2 times the van der Waals radii (1.32 Å for H, and at least 2.4 Å for metals) and no surface tensions. The values in a vacuum are on the same structures. There most ions with two or more negative charges don't bind their last electrons, which only the basis holds in. CCSD(T) is a composite estimate of its basis limit in a vacuum, with ωB97M-V's solvation energy added: Hartree–Fock in quadruple zeta, MP2's correlation extrapolated from triple and quadruple zeta (both by PySCF), and Psi4's DLPNO-CCSD(T) less its local MP2 in triple zeta, with its normal cut-offs, but for a tight one on pairs and looser ones on triples. The bases are jun-cc-pV(n+d)Z for H, B to F and Al to Cl, cc-pwCVnZ for the d block, and aug-cc-pwCVnZ less its highest diffuse shell for the heavier p block, with core potentials from Cu on. The d block's outer cores and the heavier p block's d shells are correlated, and other cores are frozen. On 14 small reactions of ours, the local approximation was 0.014 eV (0.6% of their mean size) from canonical CCSD(T) on average, and at most 0.04 eV (3%), and bound every complex a little too weakly.", "charges_and_bond_orders": "Charges, Wiberg's bond orders (both in intrinsic atomic orbitals) and frontier levels are ωB97M-V's in SMD. Atoms are numbered by their lines in that point's own structure, and angles are in degrees.", "free_energies": "A free energy adds to each method's energy the zero-point and thermal terms of a rigid rotor and harmonic oscillator, with Grimme's free-rotor entropy for soft modes, at 1 mol/L. Each state is the lowest arrangement that was found for it, with no symmetry number or entropy of conformers, so values are for one bond. Changes of conformer and of hydrogen bonds, the moves of protons away from an intermediate's centre or within the reactants' and products' complexes, and a metal's uptake of water are all taken to be fast.", "barriers_and_rates": "The barrier is the largest rise in free energy along the path, from the separate reactants, their complex, or any intermediate that is reached before that rise's top. B3LYP-D4, with estimated thermal terms, judges which minima off the path are so reached. But where such a minimum seemed deep enough to raise the barrier, and its way in lay within about 30 kJ/mol of that top, ωB97M-V at 25 °C settles it for all methods. Every method's barrier is along the path that is lowest by ωB97M-V, which needn't be its own lowest. Rates are Eyring's, with no tunnelling or recrossing. The continuum is that of pure water at 25 °C at every temperature, which is a rough stand-in for a hot or concentrated bath, and its own entropy is counted in the energy. Bringing molecules together costs a gas's entropy here, so a barrier from the separate reactants probably grows too fast with temperature, by roughly 15 kJ/mol in 100 K, and these rates give no reliable activation energy."}, "known_errors": "These calculations missed their check against measurements, in every method. On 31 measured rates of molecules in water, ωB97M-V's barriers are 13 kJ/mol (17%) off on average, which is over a hundredfold in rate. It orders 49 of 53 clearly different pairs of molecules' rates rightly, but its differences are about as far off as the measured ones are large. Against 19 etch rates of Si, Ge and their compounds, each taken as one site's barrier, it's 27 kJ/mol (30%) off, and orders only 16 of 21 clear pairs rightly, so it doesn't predict selectivities. Its 22 activation energies are 30 kJ/mol (51%) too low on average. No molecule tested an oxidation, fluoride's attack on Si, or any bond of Si or Ge but Si–O, and nothing tested HfO₂, ZrO₂, a low-k film or any III–V compound but AlN. For Si–O bonds, ωB97M-V's barriers are 13 kJ/mol (19%) too high on average for four methylsiloxanes with H₃O⁺ and OH⁻, but 30 (30%) too low against six etch rates of silica. Water's own path also runs in such a bath, so a barrier above water's doesn't mean that this etchant slows the step. In our own tests, three new searches in place of the one, with an earlier and less thorough way of following them up, moved 102 barriers by 4 kJ/mol (6%) on average, 13 of them by over 10, and by at most 26. Converging and vibrating the structures again in a triple-zeta basis on every atom moved 21 smaller cases' barriers by 1.2 kJ/mol (1.4%) on average, and by at most 4. The forces leave out the grid's response. Adding it, on a finer grid, moved 34 structures' free energies by 0.3 kJ/mol on average (0.4% of a typical barrier), and by at most 3.", "separate_reactants": {"about": "The zero of every level is the cluster alone at 1 mol/L, and the etchant together with its waters at 1 mol/L, each in the continuum. The etchant's waters are arranged as in a further search, for forms with fewer hydrogen bonds, whose softer vibrations lower the free energy. ", "cluster": {"centre": "Si2", "centre's_charge": 1.86, "centre's_neighbours": [{"atoms": "Si2–O5", "group": "O(Si), which leaves", "length_ang": 1.635, "bond_order": 0.72, "charge": -1.02, "hydrogen_bonds_accepted": 0}, {"atoms": "Si2–C1", "group": "CH₃", "length_ang": 1.839, "bond_order": 0.8, "charge": -0.94, "angle_from_the_leaving_atom": 112}, {"atoms": "Si2–O3", "group": "OH", "length_ang": 1.648, "bond_order": 0.75, "charge": -0.91, "hydrogen_bonds_accepted": 0, "angle_from_the_leaving_atom": 110}, {"atoms": "Si2–O4", "group": "OH", "length_ang": 1.653, "bond_order": 0.74, "charge": -0.92, "hydrogen_bonds_accepted": 0, "angle_from_the_leaving_atom": 104}], "highest_filled_eV": -10.98, "lowest_empty_eV": 0.73}, "etchant_with_its_waters": {"molecules": "OH⁻ + 4 H₂O", "highest_filled_eV": -9.997}}, "mechanism": "associative: the centre takes a new group, and the bond breaks afterwards", "lowest_path_found": [{"point": "the reactants' complex", "molecules": "Si₂CH₇O₃⁻ + 5 H₂O", "free_energy_at_25_C_kJ_per_mol": {"ωB97M-V": -8.4, "PBE0-D3(BJ)": -13.9, "r²SCAN-D4": -14.3, "LC-ωPBE-D3(BJ)": -5.6, "ωB97M-V in C-PCM": -13.8}, "energy_without_thermal_terms_by_ωB97M-V_kJ_per_mol": -80.1, "centre": "Si2", "centre's_charge": 1.78, "centre's_neighbours": [{"atoms": "Si2–O5", "group": "O(Si), which leaves", "length_ang": 1.673, "bond_order": 0.65, "charge": -1.03, "hydrogen_bonds_accepted": 0}, {"atoms": "Si2–C1", "group": "CH₃", "length_ang": 1.856, "bond_order": 0.77, "charge": -0.94, "angle_from_the_leaving_atom": 107}, {"atoms": "Si2–O3", "group": "O", "length_ang": 1.602, "bond_order": 0.91, "charge": -1.03, "hydrogen_bonds_accepted": 3, "angle_from_the_leaving_atom": 109}, {"atoms": "Si2–O4", "group": "OH", "length_ang": 1.662, "bond_order": 0.73, "charge": -0.95, "hydrogen_bonds_accepted": 0, "angle_from_the_leaving_atom": 107}], "imaginary_modes_counted_as_real_per_cm": ["52i"]}, {"point": "saddle 1", "what": "Between the two ends of its descents, Si2–O7 forms.", "unstable_mode_per_cm": "178i", "that_mode_mostly_changes": ["Si2–O7"], "free_energy_at_25_C_kJ_per_mol": {"ωB97M-V": 54.5, "PBE0-D3(BJ)": 57.1, "r²SCAN-D4": 51.2, "LC-ωPBE-D3(BJ)": 62.6, "ωB97M-V in C-PCM": 45.5}, "energy_without_thermal_terms_by_ωB97M-V_kJ_per_mol": -26.2, "centre": "Si2", "centre's_charge": 1.78, "centre's_neighbours": [{"atoms": "Si2–O5", "group": "O(Si), which leaves", "length_ang": 1.694, "bond_order": 0.63, "charge": -1.03, "hydrogen_bonds_accepted": 0}, {"atoms": "Si2–C1", "group": "CH₃", "length_ang": 1.86, "bond_order": 0.79, "charge": -0.92, "angle_from_the_leaving_atom": 103}, {"atoms": "Si2–O3", "group": "OH", "length_ang": 1.669, "bond_order": 0.72, "charge": -0.89, "hydrogen_bonds_accepted": 1, "angle_from_the_leaving_atom": 97}, {"atoms": "Si2–O4", "group": "OH", "length_ang": 1.675, "bond_order": 0.71, "charge": -0.88, "hydrogen_bonds_accepted": 1, "angle_from_the_leaving_atom": 95}, {"atoms": "Si2–O7", "group": "OH", "length_ang": 2.339, "bond_order": 0.22, "charge": -0.91, "hydrogen_bonds_accepted": 2, "angle_from_the_leaving_atom": 172}]}, {"point": "intermediate 1", "what": "an adduct", "molecules": "Si₂CH₉O₄⁻ + 4 H₂O", "free_energy_at_25_C_kJ_per_mol": {"ωB97M-V": 31.6, "PBE0-D3(BJ)": 35.2, "r²SCAN-D4": 31.3, "LC-ωPBE-D3(BJ)": 38.9, "ωB97M-V in C-PCM": 26.9}, "energy_without_thermal_terms_by_ωB97M-V_kJ_per_mol": -55.5, "centre": "Si2", "centre's_charge": 1.76, "centre's_neighbours": [{"atoms": "Si2–O5", "group": "O(Si), which leaves", "length_ang": 1.862, "bond_order": 0.46, "charge": -1.02, "hydrogen_bonds_accepted": 1}, {"atoms": "Si2–C1", "group": "CH₃", "length_ang": 1.883, "bond_order": 0.76, "charge": -0.92, "angle_from_the_leaving_atom": 92}, {"atoms": "Si2–O3", "group": "OH", "length_ang": 1.706, "bond_order": 0.66, "charge": -0.89, "hydrogen_bonds_accepted": 1, "angle_from_the_leaving_atom": 88}, {"atoms": "Si2–O4", "group": "OH", "length_ang": 1.704, "bond_order": 0.67, "charge": -0.88, "hydrogen_bonds_accepted": 1, "angle_from_the_leaving_atom": 87}, {"atoms": "Si2–O7", "group": "OH", "length_ang": 1.779, "bond_order": 0.55, "charge": -0.9, "hydrogen_bonds_accepted": 1, "angle_from_the_leaving_atom": 171}]}, {"point": "saddle 2", "what": "Between the two ends of its descents, Si2–O5 breaks.", "unstable_mode_per_cm": "174i", "that_mode_mostly_changes": ["Si2–O5"], "free_energy_at_25_C_kJ_per_mol": {"ωB97M-V": 43.2, "PBE0-D3(BJ)": 46.0, "r²SCAN-D4": 42.6, "LC-ωPBE-D3(BJ)": 52.6, "ωB97M-V in C-PCM": 37.6}, "energy_without_thermal_terms_by_ωB97M-V_kJ_per_mol": -41.4, "centre": "Si2", "centre's_charge": 1.79, "centre's_neighbours": [{"atoms": "Si2–O5", "group": "O(Si), which leaves", "length_ang": 2.297, "bond_order": 0.22, "charge": -1.06, "hydrogen_bonds_accepted": 1}, {"atoms": "Si2–C1", "group": "CH₃", "length_ang": 1.861, "bond_order": 0.8, "charge": -0.92, "angle_from_the_leaving_atom": 87}, {"atoms": "Si2–O3", "group": "OH", "length_ang": 1.675, "bond_order": 0.7, "charge": -0.89, "hydrogen_bonds_accepted": 1, "angle_from_the_leaving_atom": 79}, {"atoms": "Si2–O4", "group": "OH", "length_ang": 1.671, "bond_order": 0.71, "charge": -0.88, "hydrogen_bonds_accepted": 1, "angle_from_the_leaving_atom": 79}, {"atoms": "Si2–O7", "group": "OH", "length_ang": 1.707, "bond_order": 0.64, "charge": -0.89, "hydrogen_bonds_accepted": 1, "angle_from_the_leaving_atom": 169}]}, {"point": "the products' complex", "molecules": "SiCH₆O₃ + SiH₃O⁻ + 4 H₂O", "free_energy_at_25_C_kJ_per_mol": {"ωB97M-V": -5.6, "PBE0-D3(BJ)": -13.8, "r²SCAN-D4": -16.5, "LC-ωPBE-D3(BJ)": -1.4, "ωB97M-V in C-PCM": -15.9}, "energy_without_thermal_terms_by_ωB97M-V_kJ_per_mol": -82.2, "centre": "Si2", "centre's_charge": 1.82, "centre's_neighbours": [{"atoms": "Si2–O5", "group": "O(Si), which leaves", "length_ang": 3.607, "bond_order": 0, "charge": -1.03, "hydrogen_bonds_accepted": 3}, {"atoms": "Si2–C1", "group": "CH₃", "length_ang": 1.846, "bond_order": 0.8, "charge": -0.94}, {"atoms": "Si2–O3", "group": "OH", "length_ang": 1.651, "bond_order": 0.75, "charge": -0.95, "hydrogen_bonds_accepted": 0}, {"atoms": "Si2–O4", "group": "OH", "length_ang": 1.649, "bond_order": 0.75, "charge": -0.92, "hydrogen_bonds_accepted": 1}, {"atoms": "Si2–O9", "group": "OH", "length_ang": 1.648, "bond_order": 0.76, "charge": -0.94, "hydrogen_bonds_accepted": 0}]}], "barrier": {"at_25_C_kJ_per_mol": {"ωB97M-V": 63.0, "PBE0-D3(BJ)": 71.0, "r²SCAN-D4": 65.5, "LC-ωPBE-D3(BJ)": 68.2, "ωB97M-V in C-PCM": 59.3}, "range_over_the_methods_kJ_per_mol": 11.7, "that_range_as_percent_of_ωB97M-V's_barrier": 19, "by_ωB97M-V_it_runs": "from the reactants' complex to saddle 1", "its_parts_by_ωB97M-V_kJ_per_mol": {"energy_in_a_vacuum": 42.5, "the_continuum": 11.4, "zero_point_energy": 2.2, "thermal_enthalpy": -4.8, "minus_T_times_entropy": 11.6}, "the_same_rise_by_the_structures'_B3LYP-D4_kJ_per_mol": 78.3}, "rates": [{"celsius": 25, "barrier_by_ωB97M-V_kJ_per_mol": 63.0, "log10_of_the_rate_per_second_with_1_mol_per_L_of_etchant": {"ωB97M-V": 1.8, "PBE0-D3(BJ)": 0.4, "r²SCAN-D4": 1.3, "LC-ωPBE-D3(BJ)": 0.8, "ωB97M-V in C-PCM": 2.4}, "log10_of_the_dilute_rate_constant_from_the_separate_reactants_by_ωB97M-V_L_per_mol_s": 3.2}, {"celsius": 80, "barrier_by_ωB97M-V_kJ_per_mol": 66.7, "log10_of_the_rate_per_second_with_1_mol_per_L_of_etchant": {"ωB97M-V": 3.0, "PBE0-D3(BJ)": 2.1, "r²SCAN-D4": 3.0, "LC-ωPBE-D3(BJ)": 1.8, "ωB97M-V in C-PCM": 3.9}}], "net_reaction": {"about": "That bond's reaction with the neutral reagent, between separate molecules in the continuum with no explicit water, each at 1 mol/L but for water, which is pure. Against eight measured equilibria, ωB97M-V's net reactions are 28 kJ/mol (109%) too favourable for the four in which HF replaces a borate's OH, and 6 (47%) off on average for the rest.", "smiles": "C[Si](O)(O)O[SiH3] + O >> C[Si](O)(O)O + O[SiH3]", "free_energy_at_25_C_kJ_per_mol": {"ωB97M-V": 4.8, "PBE0-D3(BJ)": 5.0, "r²SCAN-D4": 4.0, "LC-ωPBE-D3(BJ)": 6.6, "CCSD(T)": 6.9, "ωB97M-V in C-PCM": 5.6}, "energy_without_thermal_terms_by_ωB97M-V_kJ_per_mol": 19.6}, "starts_in_the_search": 9881, "series": ["Si–OSiH₃, with OH or CH₃ on the centre, in which what changes is the number of CH₃ groups on the centre", "Si(OH)₂R–OSiH₃, in which what changes is the group R on the centre", "Si(CH₃)(OH)₂–OSiH₃ with each etchant"], "structures_ang": {"the separate cluster": ["C -0.397 -0.706 -1.971", "Si 0.187 -0.639 -0.228", "O 1.637 -1.423 -0.179", "O -0.876 -1.294 0.856", "O 0.368 0.902 0.288", "Si 0.000 2.008 1.450", "H -0.552 -1.749 -2.290", "H -1.351 -0.166 -2.078", "H 0.341 -0.245 -2.646", "H 2.095 -1.509 0.671", "H -1.137 -2.221 0.750", "H 0.542 1.575 2.761", "H 0.614 3.298 1.059", "H -1.471 2.168 1.558"], "the reactants' complex": ["C -0.873 2.783 0.728", "Si -0.378 1.120 0.068", "O -0.132 0.008 1.195", "O -1.544 0.677 -1.030", "O 1.037 1.338 -0.798", "Si 1.592 1.472 -2.331", "O -1.828 -1.996 1.408", "O 0.972 -2.593 -1.733", "O 1.755 -1.741 0.727", "O 0.047 0.713 3.737", "O -1.729 -2.048 -1.362", "H -1.800 2.713 1.320", "H -0.084 3.194 1.380", "H -1.044 3.500 -0.091", "H -1.348 -2.711 1.851", "H -1.627 -0.291 -1.219", "H 0.796 2.456 -3.109", "H 3.004 1.924 -2.280", "H 1.537 0.164 -3.036", "H -1.179 -1.225 1.369", "H 1.322 -2.270 -0.861", "H 1.308 -1.960 -2.386", "H 2.603 -1.273 0.727", "H 1.060 -1.033 0.921", "H -0.821 1.072 3.972", "H -0.035 0.467 2.767", "H -1.822 -2.179 -0.388", "H -0.788 -2.282 -1.545"], "saddle 1": ["C -0.376 1.001 2.563", "Si 0.302 0.177 1.040", "O -0.688 -0.915 0.256", "O 1.447 0.998 0.134", "O 1.395 -0.956 1.664", "Si 1.544 -2.581 1.674", "O -1.030 1.716 -0.114", "O 2.662 -0.606 -1.825", "O -0.720 1.530 -2.706", "O -0.035 -1.157 -2.492", "O -3.148 0.298 -0.285", "H -0.140 2.076 2.570", "H -1.472 0.904 2.599", "H 0.042 0.549 3.476", "H -1.594 -0.607 0.030", "H 0.994 1.704 -0.358", "H 2.785 -2.926 2.414", "H 1.646 -3.143 0.302", "H 0.397 -3.236 2.358", "H -1.110 2.569 0.337", "H 1.798 -0.901 -2.189", "H 2.379 -0.016 -1.093", "H 0.043 2.061 -2.974", "H -0.820 1.688 -1.709", "H -0.276 -0.216 -2.676", "H -0.241 -1.244 -1.537", "H -2.399 0.994 -0.239", "H -3.385 0.239 -1.222"], "intermediate 1": ["C 2.012 -1.674 -0.749", "Si 0.692 -0.400 -0.323", "O -0.586 -0.169 -1.430", "O 0.721 0.440 1.159", "O -0.374 -1.669 0.525", "Si -0.276 -3.221 0.991", "O 1.551 0.996 -1.015", "O -2.342 1.817 -0.450", "O -2.759 -0.433 1.285", "O 1.109 3.626 -0.959", "O -0.433 2.954 1.254", "H 2.790 -1.281 -1.420", "H 1.570 -2.564 -1.227", "H 2.512 -2.018 0.172", "H -1.248 -0.871 -1.341", "H 0.272 -0.071 1.847", "H 0.914 -3.487 1.847", "H -0.208 -4.163 -0.162", "H -1.488 -3.568 1.782", "H 1.846 0.824 -1.920", "H -1.722 1.213 -0.915", "H -1.755 2.313 0.167", "H -2.738 0.380 0.737", "H -1.925 -0.896 1.039", "H 0.543 3.835 -1.717", "H 1.255 2.637 -1.010", "H -0.009 2.063 1.303", "H 0.075 3.387 0.531"], "saddle 2": ["C 1.995 -1.674 -0.761", "Si 0.844 -0.243 -0.457", "O -0.525 -0.168 -1.418", "O 0.761 0.429 1.071", "O -0.521 -1.739 0.628", "Si -0.353 -3.279 1.064", "O 1.673 1.089 -1.127", "O -2.356 1.803 -0.459", "O -2.780 -0.446 1.319", "O 1.083 3.740 -0.939", "O -0.452 2.948 1.250", "H 2.837 -1.376 -1.405", "H 1.472 -2.512 -1.245", "H 2.413 -2.043 0.189", "H -1.114 -0.899 -1.160", "H 0.250 -0.187 1.626", "H 0.863 -3.531 1.901", "H -0.249 -4.220 -0.096", "H -1.519 -3.752 1.875", "H 2.037 0.942 -2.012", "H -1.734 1.208 -0.927", "H -1.773 2.297 0.163", "H -2.744 0.351 0.752", "H -1.951 -0.945 1.079", "H 0.513 3.964 -1.691", "H 1.291 2.778 -1.054", "H -0.014 2.068 1.300", "H 0.054 3.397 0.536"], "the products' complex": ["C 0.348 1.442 -3.240", "Si 0.538 0.248 -1.845", "O -0.474 -1.047 -2.003", "O 0.205 1.028 -0.430", "O 0.778 -0.260 1.718", "Si 1.194 0.544 3.057", "O -2.399 1.717 0.031", "O -2.672 -1.042 -0.411", "O 2.082 -0.328 -1.861", "O -1.226 -1.971 1.720", "O 2.507 -1.756 0.415", "H 0.521 0.944 -4.208", "H -0.672 1.860 -3.251", "H 1.060 2.278 -3.151", "H -1.308 -1.054 -1.462", "H 0.426 0.535 0.440", "H 1.202 2.025 2.848", "H 0.257 0.281 4.192", "H 2.560 0.177 3.542", "H -1.438 1.572 -0.158", "H -2.222 -1.392 0.399", "H -2.736 -0.074 -0.253", "H -2.713 2.290 -0.684", "H 2.318 -0.913 -1.094", "H -1.667 -1.908 2.580", "H -0.463 -1.315 1.765", "H 2.139 -2.651 0.372", "H 1.856 -1.229 0.973"]}, "run_times": ["search by a learned potential (OrbMol-v2) plus a model of solvation (28 atoms): 534 s on 32 vCPUs (AMD EPYC).", "convergence of saddles, with the descents to their ends, by B3LYP-D4 in C-PCM water, in PySCF, 2 runs (28 atoms): 587 to 598 s each on 8 vCPUs (AMD EPYC, Intel Xeon).", "relaxation of the lowest candidates by B3LYP-D4 in C-PCM water, in PySCF, 3 runs (28 atoms): 352 to 699 s each on 8 vCPUs (AMD EPYC, Intel Xeon).", "vibrations by B3LYP-D4 in C-PCM water, in PySCF, 5 runs (28 atoms): 910 to 1,365 s each on 16 vCPUs (AMD EPYC, Intel Xeon).", "search by a learned potential (OrbMol-v2) plus a model of solvation, 3 runs (11 to 14 atoms): 84 to 384 s each on 16 vCPUs (AMD EPYC, Intel Xeon).", "relaxation of the lowest candidates by B3LYP-D4 in C-PCM water, in PySCF, 5 runs (3 to 14 atoms): 17 to 193 s each on 4 vCPUs (AMD EPYC).", "vibrations by B3LYP-D4 in C-PCM water, in PySCF, 5 runs (3 to 14 atoms): 7 to 393 s each on 4 vCPUs (AMD EPYC, Intel Xeon).", "search by a learned potential (OrbMol-v2) plus a model of solvation, with no result as it stopped with an error: 64 s on 16 vCPUs (AMD EPYC).", "search by a learned potential (OrbMol-v2) plus a model of solvation, 2 runs (3 to 6 atoms): 10 to 18 s each on 4 vCPUs (AMD EPYC).", "def2-TZVPD single points in PySCF, in four functionals in SMD water, and in ωB97M-V also in C-PCM and a vacuum, 10 runs (3 to 28 atoms): 18 to 1,273 s each on 4 vCPUs (AMD EPYC, Intel Xeon)."]}